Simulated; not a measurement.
{"formula": "C24H12", "space_group": "P2_1/c", "property": "electric field gradients and quadrupole couplings", "method": {"name": "r²SCAN+rVV10", "program": "dft", "known_error": "In our tests on 74 crystals, 83 quadrupole couplings of various elements lay typically 10% from the measured ones, and within 25% four times in five, though small ones can be far off."}, "notes": ["The gradients are for atoms at rest. Vzz is the tensor's principal value of largest size. A coupling is the size of eQVzz/h, for the isotope's tabulated quadrupole moment Q (Stone, IAEA, INDC(NDS)-0833, 2021). A site's number counts its element's sites in the structure's order.", "Our tests had no ²H. Where water or a CH₃, NH₃ or NH₄ group turns, a measured coupling is an average, and can be far smaller.", "The remaining notes are on the crystal's structure and ground state.", "In a crystal of molecules, the gap in r²SCAN+rVV10 was typically 35 to 45% narrower than by G₀W₀ in our tests."], "caution": "The crystal's structure or ground state is in some doubt; see the notes after the results.", "structure": {"cell": {"a": 9.894, "b": 4.621, "c": 15.777, "beta": 110.19}, "sites": [["C", "4e", 0.0201, 0.2083, 0.4395], ["C", "4e", 0.0401, 0.0818, 0.8795], ["C", "4e", 0.0825, 0.0436, 0.1857], ["C", "4e", 0.1212, 0.627, 0.0665], ["C", "4e", 0.1414, 0.0809, 0.5058], ["C", "4e", 0.1822, 0.0074, 0.8857], ["C", "4e", 0.2188, 0.5377, 0.6923], ["C", "4e", 0.2421, 0.7529, 0.1332], ["C", "4e", 0.2824, 0.161, 0.5113], ["C", "4e", 0.299, 0.1338, 0.9488], ["C", "4e", 0.3819, 0.6663, 0.138], ["C", "4e", 0.4016, 0.0337, 0.5792], ["H", "4e", 0.0666, 0.2058, 0.231], ["H", "4e", 0.1966, 0.6521, 0.339], ["H", "4e", 0.3114, 0.0608, 0.2428], ["H", "4e", 0.4069, 0.0777, 0.9517], ["H", "4e", 0.4737, 0.7661, 0.189], ["H", "4e", 0.5096, 0.0959, 0.5834]], "relaxed_in": "r²SCAN+rVV10", "starting_structure": "a measured one from the Crystallography Open Database"}, "values": {"sites": {"C1": {"Vzz_1e21_V_per_m2": 2.64, "asymmetry": 0.06}, "C2": {"Vzz_1e21_V_per_m2": 2.78, "asymmetry": 0.04}, "C3": {"Vzz_1e21_V_per_m2": 2.88, "asymmetry": 0.25}, "C4": {"Vzz_1e21_V_per_m2": 2.65, "asymmetry": 0.03}, "C5": {"Vzz_1e21_V_per_m2": 2.65, "asymmetry": 0.04}, "C6": {"Vzz_1e21_V_per_m2": 2.82, "asymmetry": 0.28}, "C7": {"Vzz_1e21_V_per_m2": 2.69, "asymmetry": 0.35}, "C8": {"Vzz_1e21_V_per_m2": 2.77, "asymmetry": 0.03}, "C9": {"Vzz_1e21_V_per_m2": 2.73, "asymmetry": 0.03}, "C10": {"Vzz_1e21_V_per_m2": 2.73, "asymmetry": 0.33}, "C11": {"Vzz_1e21_V_per_m2": 2.7, "asymmetry": 0.33}, "C12": {"Vzz_1e21_V_per_m2": 2.67, "asymmetry": 0.32}, "H1": {"Vzz_1e21_V_per_m2": 2.87, "asymmetry": 0.07, "Vzz_axis": "towards a neighbouring C", "isotope": "2H", "quadrupole_coupling_size_MHz": 0.198, "highest_NQR_line_MHz": 0.152}, "H2": {"Vzz_1e21_V_per_m2": 2.82, "asymmetry": 0.07, "Vzz_axis": "towards a neighbouring C", "isotope": "2H", "quadrupole_coupling_size_MHz": 0.195, "highest_NQR_line_MHz": 0.15}, "H3": {"Vzz_1e21_V_per_m2": 2.91, "asymmetry": 0.07, "Vzz_axis": "towards a neighbouring C", "isotope": "2H", "quadrupole_coupling_size_MHz": 0.201, "highest_NQR_line_MHz": 0.154}, "H4": {"Vzz_1e21_V_per_m2": 2.89, "asymmetry": 0.07, "Vzz_axis": "towards a neighbouring C", "isotope": "2H", "quadrupole_coupling_size_MHz": 0.2, "highest_NQR_line_MHz": 0.153}, "H5": {"Vzz_1e21_V_per_m2": 2.86, "asymmetry": 0.07, "Vzz_axis": "towards a neighbouring C", "isotope": "2H", "quadrupole_coupling_size_MHz": 0.197, "highest_NQR_line_MHz": 0.152}, "H6": {"Vzz_1e21_V_per_m2": 2.85, "asymmetry": 0.07, "Vzz_axis": "towards a neighbouring C", "isotope": "2H", "quadrupole_coupling_size_MHz": 0.197, "highest_NQR_line_MHz": 0.151}}}, "ground_state": {"method": "r²SCAN+rVV10", "program": "dft", "energy_above_hull_meV_per_atom": 115, "magnetic_order": "none"}, "notes_on_the_results": {"notes": ["The remaining notes are on the crystal's structure and ground state.", "Its volume ends 5% smaller than in the measured structure from which it began. The calculation leaves out thermal and zero-point expansion.", "Learned potentials relaxed some other structures of this formula and put them higher, and DFT didn't calculate them, so one may still be lower."]}, "run_times": {"this_property": ["r²SCAN+rVV10 single point with electric field gradients (72 atoms, 60 k-points): 17 s on 16 vCPUs (AMD EPYC)."]}}